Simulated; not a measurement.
{"formula": "LaYIn", "space_group": "I4mm", "property": "Bader charges", "method": {"name": "r²SCAN, with Bader's analysis of the density", "program": "our DFT code", "known_error": "In our tests on over 100 crystals, our DFT code's and VASP's mean charges of an element differed by 0.01 e in the median, and by about 0.3 e at most, in perchlorates, where our DFT code's match a calculation with all the electrons."}, "notes": ["A Bader charge is not an oxidation state: in a salt it's usually smaller, and in an alloy it also counts how the atoms share the space.", "Our own script averages the atoms' charges, and gives any maximum of the density on a bond between two like atoms of a non-metal or metalloid to those atoms.", "Electrons between the atoms, as in an electride, count as an atom's unless the density has a maximum there."], "caution": "The crystal's structure or ground state is in some doubt; see the notes after the results.", "structure": {"cell": {"a": 3.896, "c": 12.533}, "sites": [["La", "2a", 0, 0, 0], ["Y", "2a", 0, 0, 0.3013], ["In", "2a", 0, 0, 0.6679]], "relaxed_in": "r²SCAN", "starting_structure": "a calculated one from the Alexandria database"}, "values": {"mean_charges_e": {"La": 0.6, "Y": 0.99, "In": -1.59}, "mean_basin_volumes_Å3": {"La": 32.8, "Y": 24.0, "In": 38.4}}, "ground_state": {"method": "r²SCAN", "program": "our DFT code", "energy_above_hull_meV_per_atom": 86, "magnetic_order": "antiferromagnetic"}, "notes_on_the_results": {"notes": ["The remaining notes are on the crystal's structure and ground state.", "The crystal's relaxation moved far from the starting structure.", "Only some starts reach its moments, and DFT often gives such a metal moments that the real one lacks, so this one's may not be real."]}, "run_times": {"this_property": ["Our DFT code, r²SCAN single point with Bader charges (6 atoms, 486 k-points, spin-polarised): 1.8 min on 4 vCPUs (Intel Xeon)."]}}